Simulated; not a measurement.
{"formula": "MnIr5", "space_group": "Amm2", "property": "magnetic moments under pressure", "method": {"name": "r²SCAN, from cells of slightly less and more volume with the shape and atoms relaxed, at 0 K", "program": "dft", "known_error": "In our tests of r²SCAN on three strongly magnetic metals, the net moment's fall with pressure was within 12% of the measured one in two of them, but three times too small in YFe₂, and in 29 crystals whose d ln m/d ln V was 1 or more, another meta-GGA found no magnetic order in half, and typically differed by a factor of two in the rest."}, "notes": ["The values leave out spin–orbit coupling.", "The remaining notes are on the crystal's structure and ground state.", "r²SCAN can give a metal moments that are too large, or that the real one lacks, and can choose the wrong order."], "caution": "The crystal's structure or ground state is in some doubt; see the notes after the results.", "structure": {"cell": {"a": 4.37, "b": 2.732, "c": 14.127}, "sites": [["Mn", "2a", 0, 0, 0], ["Ir", "2a", 0, 0, 0.3354], ["Ir", "2a", 0, 0, 0.6638], ["Ir", "2b", 0.5, 0, 0.1106], ["Ir", "2b", 0.5, 0, 0.4466], ["Ir", "2b", 0.5, 0, 0.78]], "relaxed_in": "r²SCAN", "starting_structure": "a calculated one from the Alexandria database"}, "values": {"log_moment_slope_with_log_volume": 1.25, "hydrostatic_bulk_modulus_GPa": 313}, "ground_state": {"method": "r²SCAN", "program": "dft", "energy_above_hull_meV_per_atom": 76, "magnetic_order": "antiferromagnetic"}, "notes_on_the_results": {"notes": ["With 2% less and more volume (steps of 0.02 in ln V), and the shape and atoms relaxed, in the same magnetic order, the pressure changes by +6.57 and −5.94 GPa, which is a bulk modulus of 313 GPa. Each 1% of volume changes a by 0.32%, b by 0.32% and c by 0.36%.", "The integral of the spin density's size, which is 0.71 μB per atom, changes by −2.57% when squeezed and by +2.45% when stretched, so d ln m/d ln V is 1.25.", "The remaining notes are on the crystal's structure and ground state.", "Another structure of this formula, one from Alexandria in space group P2/m, lies 58 meV per atom below the crystal."]}, "run_times": {"this_property": ["r²SCAN relaxation in a fixed cell, 9 runs (12 atoms, 540 k-points, spin-polarised): from 33 s (2 steps) to 2.5 min (3 steps) on 16 vCPUs, summing to 13 min."]}}